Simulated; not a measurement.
{"formula": "AgCl", "space_group": "Fm-3m", "property": "the gap in a hybrid whose exact exchange follows the crystal's screening at every distance", "method": {"name": "a range-separated dielectric-dependent hybrid, starting from the crystal as relaxed in r²SCAN", "program": "dft", "run_in": "DD-RSH-CAM with spin–orbit coupling", "in_general": "DD-RSH-CAM (Chen et al., 2018, Phys. Rev. Materials 2, 073803) has full exact exchange at short range, and at long range a share 1/ε∞, by r²SCAN. Elements beyond Ni bring spin–orbit coupling, except beside some lanthanides. Zero-point motion is omitted. On 37 semiconductors without O or Cu, at measured cells, its mean error was 0.16 eV, and plain HSE06's 0.22. Many oxides' gaps are 0.5 to 1 eV too wide. The DFT code gives the permittivity, the screening and the levels. Our own scripts fit the range, and find the band edges, taking levels between the k-mesh's points from a like hybrid of shorter range."}, "notes": ["The DFT code calculated the crystal as relaxed in r²SCAN, with no atom moved, and made its orbitals self-consistent in the dielectric-dependent hybrid DD-RSH-CAM. Here its share of exact exchange falls from 100% at short range to 22.1% at long range, and the rest is PBE's. The share is half way down when two electrons are 0.35 Å apart.", "The share at long range is the inverse of the electronic permittivity, which by perturbation theory in r²SCAN is 4.52."], "structure": {"cell": {"a": 5.545}, "sites": [["Ag", "4a", 0, 0, 0], ["Cl", "4b", 0.5, 0.5, 0.5]], "relaxed_in": "r²SCAN", "starting_structure": "a measured one from the Crystallography Open Database"}, "values": {"band_gap_by_DD-RSH-CAM_in_eV": 3.58, "excess_of_the_least_direct_gap_over_the_band_gap_by_DD-RSH-CAM_in_eV": 1.9, "electronic_permittivity_by_r²SCAN": 4.52, "inverse_range_of_the_screening_in_Å⁻¹": 1.36}, "notes_on_the_results": {"notes": ["The inverse range, μ = 1.36 Å⁻¹, is fitted to the screening, as calculated at 168 wavevectors in the random-phase approximation on r²SCAN's bands.", "Band gap in DD-RSH-CAM, with spin–orbit coupling: 3.58 eV, indirect, from L to Γ. The least direct gap is 5.48 eV, at Γ. Without the coupling the band gap is 3.61 eV."]}, "run_times": {"this_calculation": ["r²SCAN DFPT permittivity and Born charges with their ground state (2 atoms, 6×6×6 k-mesh, 6×6×6 k-mesh for the field's response in a reduced basis): 11 s on 4 vCPUs (AMD EPYC 9R45).", "RPA@r²SCAN dielectric matrix at one q-point with its ground state (2 atoms, 2×2×2 k-mesh, 383 empty bands, 150 eV screening cutoff): 2 s on 4 vCPUs (AMD EPYC).", "DD-RSH-CAM single point (2 atoms, 7×7×7 k-mesh): 5 s on 16 vCPUs (AMD EPYC).", "DD-RSH-CAM's screened stand-in single point with band energies (2 atoms, 7×7×7 k-mesh, bands at 2 k-points): 8 s on 16 vCPUs (AMD EPYC).", "r²SCAN+SOC single point with band energies (2 atoms, 5×5×5 k-mesh, with a search for the band edges over many further k-points): 4 s on 4 vCPUs (AMD EPYC 9R45).", "DD-RSH-CAM+SOC single point (2 atoms, 7×7×7 k-mesh): 14 s on 16 vCPUs (AMD EPYC).", "DD-RSH-CAM's screened stand-in+SOC single point with band energies (2 atoms, 7×7×7 k-mesh, bands at 1 k-point): 20 s on 16 vCPUs (AMD EPYC).", "Together these used 14 vCPU-minutes."]}}